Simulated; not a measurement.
{"step": "Rh(cod)(Cp)* + O* → Rh(cyclo[CH2CH2CHCHCH2CHCHCH])(Cp)* + OH*", "covered_by": "O*, 8 in the cell, or 5.1 a nm²", "abbreviations": {"cod": "1,5-cyclooctadiene, C8H12", "Cp": "cyclopentadienyl, C5H5"}, "face": "Rh(111)", "about": "Part of a network of reactions for the thermal atomic layer deposition of Rh on itself. The slab was cut from the crystal at rev-vdW-DF2's lattice (a = 3.811 Å), and is 6.6 Å thick, with its lowest 50% of atoms held. In rev-vdW-DF2's tests of this slab with Cl, CO and an adatom, a finer k-mesh than the energies' moved an energy of adsorption by up to 0.01 eV (0.6%), a wider cell (where the site was the same) by 0.04 eV (2.1%), and more held layers by 0.06 eV (3.0%), where the percentages are of those energies' mean size. The clean slab has no moment in rev-vdW-DF2, but r²SCAN+rVV10 has a magnetic state that is 3 meV an atom lower, which isn't used.", "method": "Plane-wave PAW DFT in our DFT code. rev-vdW-DF2 made the structures and vibrations, from starts that learned potentials proposed, and r²SCAN+rVV10, optB88-vdW and RPBE are single points on those structures. optB88-vdW is close kin to rev-vdW-DF2, so their agreement shows little. RPBE has no dispersion, so it binds large fragments too weakly, to the slab and to each other. A star marks what is adsorbed. Energies are electronic, with no zero-point energy unless they say so. PET-MAD ran with D3 dispersion. The slab is Rh100, with its lowest 50 atoms held, in a cell of 1.57 nm² by 27.5 Å, with a dipole correction. Its k-mesh is 2×2 shifted for structures and 3×3 for energies, which are extrapolated from a Gaussian smearing of 0.2 eV. Each energy had a search for lower electronic states. rev-vdW-DF2's also tested for a magnet, and the other methods have spin only where it found one. In a bond or a structure the slab's atoms are marked (s) and the layer's (l), and z is from the slab's highest atom under the layer alone. Atoms count as bonded within 1.22 times the sum of their covalent radii plus 0.1 Å, and hollows of different stacking aren't told apart. Wavenumbers are with the slab held still, so by the reduced mass the stretch of a bond to one of its atoms is too low, by up to about half where that atom is much the lighter. The layer is held still too, so the stretch of a heavy atom's bond to one of its light atoms can be several times too low. The layer's copies are spectators, and whatever the equation names is added to them. Every structure has that same count, which stay whole on the slab but are arranged anew, and its energy is taken against the layer alone, as its own search arranged it, which needn't be the lowest way. What is added can squeeze the spectators into the rest of a small cell, which can cost more than on a wide face at this coverage. Only a metal atom that is added, bare or in a complex, may bond to spectators, and not if one of its ligands is their like. Any other bond to one counts as another species, and so as another step. Whether such a layer would form, or last at a process's temperature, isn't tested here. Each reactant and product is at its lowest found, in a cell of its own with the whole layer. But Rh(cod)(Cp)* was sought by landing the free molecule, so a lower form may lie behind a barrier. A path may pass through such a form, and the values still count from the given one.", "the_layer_alone_in_rev-vdW-DF2": {"copies_by_their_bonds": {"O to 3 Rh": 8}}, "search": "The learned potential PET-MAD began 18 scans and 40 guesses with the bonds half made, tried tops in 112 further arrangements of the spectators, and refined the lowest. DFT tried 3 of its lowest paths, and a lower one may exist. Moves between sites, of the spectators too, are taken to be faster than the step.", "known_errors": ["Against 15 barriers of small molecules on Ru, Rh, Ir and NiAl, derived from measurements (three are those of functionals that match molecular beams, one of them RPBE), the mean absolute error was 0.41 eV (46% of the mean size) in rev-vdW-DF2, 0.50 (55%) in r²SCAN+rVV10, 0.35 (39%) in optB88-vdW and 0.16 (18%) in RPBE. On average rev-vdW-DF2 put the 7 from the gas 0.56 eV (77%) too low, the 5 splittings on the surface 0.29 eV (31%) too low and the 3 recombinations 0.28 eV (22%) too high. In rev-vdW-DF2, 29 differences between them of over 0.2 eV (0.87 on average) were 58% off, and 86% had the right sign. So rev-vdW-DF2 missed our pass mark (0.2 eV and 25%, with differences under 50% off and 85% right in sign). RPBE met it. Trends between faces are barely tested. No measured case had a halogen, a precursor or a large ligand, or was on Mo or a silicide.", "In all 26 whole reactions that were checked against tabulated enthalpies (of metal halides, carbonyls and RuO₄), all four methods put the way from the gaseous precursor to the film too far uphill, by a mean 1.6 to 1.9 eV a molecule (47% to 57% of the mean size). Their spread doesn't show this error, and how it's shared among the steps is unknown.", "That check is of clean faces. Among spectators only two values were checked, water's binding among O on Ru and CO's barrier to burning among O on Rh (with 0.44 of a layer, against the measured 0.5), and the mean absolute error was 0.18 eV (20% of the mean size) in rev-vdW-DF2, 0.33 (37%) in r²SCAN+rVV10, 0.18 (21%) in optB88-vdW and 0.27 (30%) in RPBE. These are too few for a pass.", "A lower arrangement may exist. A fragment that is no step's reactant has seldom had such a start.", "Of 161 random states and tops on covered faces, a search twice as long from another seed found one lower by over 0.1 eV for 29 (18%), by 1.12 eV at most, and only a higher one for 25. It found one for 1 of the 2 that had none.", "In 14 random cases with no spin in the narrower cells, VASP's r²SCAN+rVV10 gave the saddles' heights over their two ends within 0.008 eV of this program's on average (1.0% of their mean size), and 0.04 eV at worst."], "outcome": "The top is a saddle that was converged on DFT's forces, with a negative curvature along its mode. DFT relaxations from its two sides gave the structures before and after it. Those could stop at 0.05 eV/Å, so either may be a shelf and no true minimum.", "top_above_the_reactants_eV": {"covered": {"rev-vdW-DF2": 1.39, "r²SCAN+rVV10": 1.56, "optB88-vdW": 1.28, "RPBE": 1.32, "range": "0.28 eV, 20% of their mean size (0.28 eV without RPBE)"}, "clean": {"rev-vdW-DF2": 1.38, "r²SCAN+rVV10": 1.43, "optB88-vdW": 1.36, "RPBE": 1.73}}, "rise_of_the_top_from_the_clean_face_eV": {"rev-vdW-DF2": 0.62, "r²SCAN+rVV10": 0.72, "optB88-vdW": 0.46, "RPBE": 0.32, "range": "0.40 eV, 75% of their mean size (0.26 eV without RPBE)", "signs": "agree"}, "rates": {"about": "By transition-state theory, at kT/h over the highest in free energy of the top and the two sides, with no tunnelling, diffusion or count of equivalent paths. Where two fragments meet, a constant is per site, and is to be multiplied by both coverages. The adsorbate's atoms vibrate harmonically on a rigid slab, with imaginary modes and those under 50 cm⁻¹ raised to that, which understates the entropy of what is loosely bound. They leave out the layer's own vibrations and the entropy of its arrangements. The products apart have no energy here, so no rise to them is counted.", "°C": [200, 300, 400], "forward": {"rev-vdW-DF2_zero_point_change_to_the_top_eV": -0.16, "rev-vdW-DF2_prefactor_over_the_top_at_300_°C_per_s": "3.6e+12", "log10_rate_constant_per_s": {"rev-vdW-DF2": [-0.6, 1.7, 3.3], "r²SCAN+rVV10": [-2.5, 0.2, 2.1], "optB88-vdW": [0.6, 2.7, 4.2], "RPBE": [0.2, 2.4, 3.9], "range": [3.1, 2.5, 2.1], "range_without_RPBE": [3.1, 2.5, 2.1]}}}, "in_rev-vdW-DF2": {"apart": {"Rh(cod)(Cp)*": "C to 1 Rh (×4)", "O*": "O to 3 Rh"}, "along_the_path": {"before": {"eV_against_the_top_on_the_structures_mesh": -1.27, "parting_C16–H17_Å": 1.1, "forming_H17–O32_Å": 2.44, "bonded": "C to 1 Rh; O to 3 Rh"}, "top": {"eV_against_the_top_on_the_structures_mesh": 0.0, "parting_C16–H17_Å": 1.56, "forming_H17–O32_Å": 1.09, "bonded": "C to 1 Rh; H to 1 Rh; O to 3 Rh"}, "after": {"eV_against_the_top_on_the_structures_mesh": -0.68, "parting_C16–H17_Å": 2.97, "forming_H17–O32_Å": 0.98, "bonded": "O to 2 Rh"}}, "at_the_top": {"bonds_to_the_slab_Å": {"C30–Rh(s)": [2.24], "H31–Rh(s)": [2.0], "O32–Rh(s)": [2.08, 2.08, 2.17]}, "own_bonds_Å": {"Rh1–C2": 2.18, "Rh1–C4": 2.18, "C2–C4": 1.41, "C4–C6": 1.51, "C6–C9": 1.53, "Rh1–C12": 2.11, "C9–C12": 1.53, "Rh1–C14": 2.23, "C12–C14": 1.44, "C14–C16": 1.43, "C2–C19": 1.52, "C16–C19": 1.5, "Rh1–C22": 2.23, "Rh1–C24": 2.28, "C22–C24": 1.42, "Rh1–C26": 2.27, "C24–C26": 1.42, "Rh1–C28": 2.2, "C26–C28": 1.43, "Rh1–C30": 2.28, "C22–C30": 1.46, "C28–C30": 1.45, "C30–H31": 1.15}, "bader_charge_e": -0.04, "bader_charges_e": {"Rh1": 0.51, "C2": -0.1, "C4": -0.07, "C6": 0.06, "C9": 0.06, "C12": -0.08, "C14": -0.09, "C16": -0.12, "C19": 0.05, "C22": -0.09, "C24": -0.06, "C26": -0.06, "C28": -0.09, "C30": -0.18, "O32": -0.94}, "work_function_eV": {"the_layer_alone": 6.08, "with_it": 4.23}, "wavenumbers_cm-1": "514i 28 30 53 62 79 104 120 134 166 178 222 251 275 288 301 316 327 337 347 357 387 409 469 515 527 547 568 584 681 707 717 772 792 795 799 821 827 832 839 852 879 895 899 903 918 951 959 979 981 997 1003 1013 1032 1038 1049 1081 1094 1124 1168 1176 1185 1197 1229 1273 1285 1288 1318 1330 1336 1359 1365 1385 1391 1398 1410 1427 1455 1477 1591 2398 2895 2905 2923 2960 2961 2984 2993 3017 3023 3033 3037 3123 3134 3142 3152", "to_the_nearest_spectators_Å": ["H23–O(l) 2.32", "H29–O(l) 2.36", "O32–O(l) 2.92"], "structure_Å": "Rh1 0.00 0.00 4.17; C2 1.36 1.69 4.05; H3 1.91 1.53 3.11; C4 1.73 0.90 5.15; H5 2.57 0.21 4.99; C6 1.41 1.20 6.59; H7 2.11 1.95 6.99; H8 1.58 0.28 7.17; C9 -0.05 1.65 6.77; H10 -0.38 1.42 7.79; H11 -0.14 2.74 6.66; C12 -0.98 0.96 5.77; H13 -1.69 0.26 6.23; C14 -1.47 1.62 4.60; H15 -2.50 1.38 4.28; C16 -0.88 2.76 3.96; H17 -1.04 2.48 2.43; H18 -1.54 3.60 3.70; C19 0.60 3.01 4.10; H20 0.94 3.64 3.26; H21 0.84 3.59 5.01; C22 -1.24 -1.48 3.05; H23 -2.27 -1.27 2.76; C24 -0.83 -2.13 4.24; H25 -1.49 -2.50 5.02; C26 0.59 -2.18 4.25; H27 1.21 -2.62 5.03; C28 1.07 -1.57 3.06; H29 2.11 -1.44 2.78; C30 -0.06 -1.21 2.23; H31 -0.04 -0.21 1.66; O32 -1.15 2.51 1.35; Rh(s) 0.02 -1.32 0.00; Rh(s) -1.25 0.98 -0.06; Rh(s) -2.65 3.36 0.03; Rh(s) 0.12 3.37 -0.05; O(l) -3.89 -2.02 1.27; O(l) 2.75 0.24 1.24; O(l) -4.07 2.57 1.25"}}, "notes": ["Some of the clean face's values are from a cell of another width.", "The two faces' tops are bound in unlike ways, so their difference includes a change of path."], "run_times": ["a search for a fragment's layers with the learned potential PET-MAD (133 atoms): 1,316 s on 16 vCPUs (AMD EPYC).", "anneals by molecular dynamics, and relaxations with a learned potential, and not DFT (108 atoms): 112 s on one shared H100.", "relaxations with a learned potential, and not DFT (108 atoms): 1 s on one shared H100.", "rev-vdW-DF2 relaxation of a slab in our DFT code, 4 runs (108 atoms): 73 to 109 s each on 16 vCPUs (AMD EPYC).", "rev-vdW-DF2 single point on a slab in our DFT code, with a search for lower electronic states, 4 runs (108 to 140 atoms): 65 to 1,408 s each on 16 vCPUs (AMD EPYC).", "a search for a fragment's poses with the learned potential PET-MAD (131 atoms): 1,422 s on 16 vCPUs (AMD EPYC).", "a search for a step's saddles with the learned potential PET-MAD, 2 runs (132 to 140 atoms): 3,513 to 4,003 s each on 16 vCPUs (AMD EPYC).", "a search for a fragment's poses among spectators with the learned potential PET-MAD (139 atoms): 369 s on 16 vCPUs (AMD EPYC).", "rev-vdW-DF2 search for a saddle and its ends in our DFT code, with the learned potential PET-MAD choosing the steps (140 atoms): 3,726 s on 16 vCPUs (AMD EPYC).", "r²SCAN+rVV10 single point on a slab in our DFT code, with a search for lower electronic states, 2 runs (108 to 140 atoms): 341 to 1,453 s each on 16 vCPUs (AMD EPYC, Intel Xeon).", "optB88-vdW single point on a slab in our DFT code, with a search for lower electronic states, 2 runs (108 to 140 atoms): 108 to 176 s each on 16 vCPUs (AMD EPYC).", "RPBE single point on a slab in our DFT code, with a search for lower electronic states, 2 runs (108 to 140 atoms): 83 to 105 s each on 16 vCPUs (AMD EPYC).", "rev-vdW-DF2 force constants of an adsorbate by finite differences in our DFT code, 6 runs (140 atoms): 1,252 to 5,603 s each on 16 vCPUs (AMD EPYC, Intel Xeon)."]}